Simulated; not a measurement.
{"formula": "LiGd2Ru", "space_group": "Fm-3m", "property": "Mössbauer parameters", "of": {"nucleus": "99Ru"}, "method": {"name": "r²SCAN", "program": "dft", "known_error": "In our tests its isomer shifts missed 11 measured ones by 0.06 mm/s on average, of a range of 1.9."}, "notes": ["The parameters are for atoms at rest. Velocities are for the γ ray of 89.4 keV.", "The hyperfine field rests on the calculated magnetic order, leaves out its orbital and dipolar parts, which can be as large, and isn't given as a value. In our tests on two oxides, with parallel spins, it was 0.9 and 2.9 times the measured one.", "The isomer shift is against Ru metal, from the density at the nucleus by a straight line that is fitted to the measured shifts of 11 sites. Four of those are complex ions, which we calculated in salts of our own choice.", "The remaining notes are on the crystal's structure and ground state.", "r²SCAN can give a metal moments that are too large, or that the real one lacks, and can choose the wrong order."], "values": {"sites": {"Ru": {"isomer_shift_mm_per_s": 0.15, "quadrupole_coupling_mm_per_s": 0, "contact_hyperfine_field_T": null}}}, "structure": {"cell": {"a": 7}, "sites": [["Li", "4a", 0, 0, 0], ["Gd", "8c", 0.25, 0.25, 0.25], ["Ru", "4b", 0.5, 0.5, 0.5]], "relaxed_in": "r²SCAN", "starting_structure": "a calculated one from the Materials Project"}, "ground_state": {"method": "r²SCAN", "program": "dft", "energy_above_hull_meV_per_atom": 16, "magnetic_order": "ferromagnetic"}, "notes_on_the_results": {"notes": ["At Ru the calculation gives a contact hyperfine field of −23.4 T, counted as positive along the crystal's net spin moment.", "By Löwdin's projections, Ru's d orbitals hold 7.54 electrons. These counts move charge from anions to cations, so they compare only between sites with like neighbours, and to about 0.03 electron."]}, "run_times": {"this_property": ["r²SCAN single point with electric field gradients (4 atoms, 23×23×23 k-mesh, spin-polarised): 61 s on 16 vCPUs (Intel Xeon).", "r²SCAN single point with electric field gradients (4 atoms, 17×17×17 k-mesh, spin-polarised): 52 s on 4 vCPUs (Intel Xeon).", "r²SCAN single point (4 atoms, 14×14×14 k-mesh, spin-polarised): 48 s on 4 vCPUs (Intel Xeon).", "Together these used 23 vCPU-minutes."]}}